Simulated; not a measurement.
{"formula": "BiCmV2O8", "space_group": "I-4m2", "property": "band gap", "method": {"name": "HSE06, without phonons or spin–orbit coupling, but for the values that name the coupling", "program": "dft", "known_error": "We have no test on such magnets, and in our tests on four magnetic dioxides of actinides HSE06 missed the measured gap by 0.3 eV on average."}, "notes": ["The least direct gap is taken within one spin.", "HSE06's band edges were sought on its k-mesh, at points where the ground state's bands lie at or near their edges, and where its own levels pointed to a narrower gap. So a place that symmetry doesn't fix is usually taken from those bands, and is only rough.", "That is with the moments along c, and is only an estimate, since a magnet's band edges may be other states in the two methods.", "Coordinates of k are in the reciprocal axes of the conventional cell.", "The remaining notes are on the crystal's structure and ground state.", "Nearly all the compounds of Cm from which the hull is built are copies of like elements' compounds, so a missing competing phase is likelier than usual.", "r²SCAN can choose the wrong magnetic order, or give one to a crystal that really has none."], "caution": "The crystal's structure or ground state is in some doubt; see the notes after the results.", "structure": {"cell": {"a": 7.305, "c": 6.425}, "sites": [["Bi", "2a", 0, 0, 0], ["Cm", "2c", 0, 0.5, 0.25], ["V", "2b", 0, 0, 0.5], ["V", "2d", 0, 0.5, 0.75], ["O", "8i", 0.1812, 0, 0.6692], ["O", "8i", 0.3196, 0, 0.0802]], "relaxed_in": "r²SCAN", "starting_structure": "a calculated one, made by putting other elements into a structure from the Materials Project or the Crystallography Open Database, with its cell estimated from like compounds, by learned potentials and a fit to DFT's volumes"}, "values": {"band_gap_eV": 4.16, "gap_type": "indirect", "valence_top_at": "zone-boundary point k = (0.5, 0.5, 0.5)", "conduction_bottom_at": "Γ", "least_direct_gap_eV": 4.47, "least_direct_gap_at": "near k = (0.15, 0, 0.57)", "band_gap_with_spin_orbit_eV": 3.44}, "ground_state": {"method": "r²SCAN", "program": "dft", "energy_above_hull_meV_per_atom": 2, "band_gap_eV": 2.74, "band_gap_with_spin_orbit_eV": 2.02, "magnetic_order": "ferromagnetic", "kind_of_order_is_decided_in_this_method": false}, "notes_on_the_results": {"notes": ["Both edges belong to the majority spin.", "The gap with spin–orbit coupling is HSE06's, less the 0.72 eV that the coupling takes from the gap in r²SCAN on this structure.", "The remaining notes are on the crystal's structure and ground state.", "The magnetic order is undecided, since the lowest states are too close to rank with confidence.", "The gap depends on the order: in r²SCAN and on the same k-points, another state, with opposed spins and no net moment, has a gap that is 0.17 eV wider."]}, "run_times": {"this_property": ["HSE06 single point with band energies (12 atoms, 45 k-points, bands at 7 k-points, spin-polarised): 12 min on 16 vCPUs (AMD EPYC)."]}}